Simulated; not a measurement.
{"material": "amorphous Al₂Zn₂O₅ on 4H-SiC", "family": "amorphous insulators on GaN and silicon carbide", "design": {"channel": "4H-SiC", "host": "Al", "guest": "Zn", "share": 0.5, "nitrogen": 0}, "what": "one periodic stack of amorphous Al₂Zn₂O₅ and 4H-SiC(0001), with two interfaces", "formula": "Al28Zn28C120H24O82Si120", "method": "Quenched from the melt with the learned potential PET-MAD, and partly relaxed in r²SCAN with the channel's inner planes held. The barriers use this stack's line-up, HSE06 edges for the channel, and dielectric-dependent PBE0 edges for the vibrating glass. The channel is two mirrored halves, whose backs are capped with hydrogen and face each other across a gap.", "check_against_measurements": {"summary": "Barriers for holes were compared with 18 photoemission values from three groups, mostly of simple oxides on GaN. A change of insulator within one group's values was 0.63 eV off, against 1.03 eV for predicting no change, but among the metal oxides alone it was hardly better than predicting no change. Barriers for electrons failed the same check (1.6 eV off, no better than no change), and oxynitrides, the interface's own dipole and the other properties are unchecked.", "properties": {"barrier for holes": {"bar": "missed, with an error in a change of 0.63 eV, where 0.5 was allowed and predicting no change gives 1.03", "least_change_taken_as_resolved": "0.65 eV"}}, "failed": {"barrier for electrons": "an error in a change of 1.63 eV, against a bar of 0.50 and 1.60 for predicting no change"}}, "known_limit": "Against 12 measured cases on GaN and SiC, ten of this method's conduction edges were within about 0.8 eV, as often high as low. MgO's was about 3 eV too low, and that of an oxide of Al and Ti 1.5 eV too high. So a change in the barrier for electrons between insulators was no better than predicting none.", "caveats": ["By our own rule, a cell is partly crystallised if its cations' strongest Bragg peak is over half a perfect crystal's. Glassy ones have 0.15 to 0.4 of it, and some lie between.", "The hybrid's gaps of these glasses can miss those of real films by about 2 eV either way. Silica's is 9.9 eV against a measured 8.9 (Afanas'ev and Stesmans, 2000), and MgO's barriers on GaN are 2.3 eV for holes and 0.1 for electrons, against a measured 1.2 and 2.8 (Supardan and colleagues, 2019)."], "against_photoemission": "This very pair wasn't compared. In the check's Al₂O₃ on 4H-SiC, the insulator's conduction edge over the channel's valence edge is 0.82 eV below one group's measured value, and the barrier for holes is 0.71 eV above one group's measured value. In the check's Al₂Hf₂O₇ on 4H-SiC, the insulator's conduction edge over the channel's valence edge is 0.24 eV below one group's measured value, and the barrier for holes is 1.01 eV above one group's measured value. This design may miss by another amount.", "quench_ps": 14.7, "partly_crystallised": false, "strongest_bragg_peak_of_the_cations": 0.452, "barriers_ev": {"electrons": -0.642, "holes": 2.803}, "r2scan_gap_at_one_k_point_ev": 1.847, "largest_force_left_ev_angstrom": 0.128, "structure_from_learned_potential": {"lattice_angstrom": [[9.228, 5.328, 0.0], [-9.228, 5.328, 0.0], [0.0, 0.0, 45.89]], "sites_fractional": [["Si", 0.9976, 0.5002, 0.597], ["Si", 0.1664, 0.8304, 0.5966], ["Si", 0.0002, 0.9987, 0.5968], ["Si", 0.1706, 0.3341, 0.5977], ["Si", 0.3281, 0.6614, 0.5972], ["Si", 0.332, 0.164, 0.5993], ["Si", 0.4996, 0.5008, 0.5979], ["Si", 0.6662, 0.8297, 0.5971], ["Si", 0.503, 0.0022, 0.5976], ["Si", 0.6681, 0.3356, 0.5972], ["Si", 0.8314, 0.6638, 0.597], ["Si", 0.833, 0.1636, 0.596], ["C", 0.1649, 0.6647, 0.5829], ["C", 0.3335, 0.9992, 0.5842], ["C", 0.1674, 0.1656, 0.584], ["C", 0.3348, 0.4998, 0.5831], ["C", 0.4984, 0.8317, 0.5847], ["C", 0.4985, 0.3321, 0.585], ["C", 0.666, 0.664, 0.5833], ["C", 0.8329, 0.9968, 0.583], ["C", 0.6673, 0.1684, 0.5832], ["C", 0.8323, 0.4994, 0.5829], ["C", 0.9992, 0.8311, 0.5837], ["C", 0.0017, 0.3338, 0.5843], ["Si", 0.1664, 0.6663, 0.5421], ["Si", 0.3334, 0.0002, 0.5428], ["Si", 0.167, 0.1666, 0.5427], ["Si", 0.3337, 0.5, 0.5423], ["Si", 0.4995, 0.833, 0.5429], ["Si", 0.4993, 0.3329, 0.543], ["Si", 0.6663, 0.666, 0.5423], ["Si", 0.8332, 0.9993, 0.5422], ["Si", 0.6666, 0.1671, 0.5423], ["Si", 0.833, 0.4998, 0.5421], ["Si", 0.9997, 0.8328, 0.5424], ["Si", 0.0006, 0.3337, 0.5427], ["C", 0.1667, 0.5, 0.5287], ["C", 0.3333, 0.8333, 0.5287], ["C", 0.1667, 1.0, 0.5287], ["C", 0.3333, 0.3333, 0.5287], ["C", 0.5, 0.6667, 0.5287], ["C", 0.5, 0.1667, 0.5287], ["C", 0.6667, 0.5, 0.5287], ["C", 0.8333, 0.8333, 0.5287], ["C", 0.6667, 1.0, 0.5287], ["C", 0.8333, 0.3333, 0.5287], ["C", 0.0, 0.6667, 0.5287], ["C", 0.0, 0.1667, 0.5287], ["Si", 0.1667, 0.5, 0.4874], ["Si", 0.3333, 0.8333, 0.4874], ["Si", 0.1667, 1.0, 0.4874], ["Si", 0.3333, 0.3333, 0.4874], ["Si", 0.5, 0.6667, 0.4874], ["Si", 0.5, 0.1667, 0.4874], ["Si", 0.6667, 0.5, 0.4874], ["Si", 0.8333, 0.8333, 0.4874], ["Si", 0.6667, 1.0, 0.4874], ["Si", 0.8333, 0.3333, 0.4874], ["Si", 0.0, 0.6667, 0.4874], ["Si", 0.0, 0.1667, 0.4874], ["C", 0.1667, 0.6667, 0.4737], ["C", 0.3333, 0.0, 0.4737], ["C", 0.1667, 0.1667, 0.4737], ["C", 0.3333, 0.5, 0.4737], ["C", 0.5, 0.8333, 0.4737], ["C", 0.5, 0.3333, 0.4737], ["C", 0.6667, 0.6667, 0.4737], ["C", 0.8333, 0.0, 0.4737], ["C", 0.6667, 0.1667, 0.4737], ["C", 0.8333, 0.5, 0.4737], ["C", 0.0, 0.8333, 0.4737], ["C", 0.0, 0.3333, 0.4737], ["Si", 0.1667, 0.6667, 0.4326], ["Si", 0.3333, 0.0, 0.4326], ["Si", 0.1667, 0.1667, 0.4326], ["Si", 0.3333, 0.5, 0.4326], ["Si", 0.5, 0.8333, 0.4326], ["Si", 0.5, 0.3333, 0.4326], ["Si", 0.6667, 0.6667, 0.4326], ["Si", 0.8333, 0.0, 0.4326], ["Si", 0.6667, 0.1667, 0.4326], ["Si", 0.8333, 0.5, 0.4326], ["Si", 0.0, 0.8333, 0.4326], ["Si", 0.0, 0.3333, 0.4326], ["C", 1.0, 0.5, 0.419], ["C", 0.1667, 0.8333, 0.419], ["C", 0.0, 0.0, 0.419], ["C", 0.1667, 0.3333, 0.419], ["C", 0.3333, 0.6667, 0.419], ["C", 0.3333, 0.1667, 0.419], ["C", 0.5, 0.5, 0.419], ["C", 0.6667, 0.8333, 0.419], ["C", 0.5, 1.0, 0.419], ["C", 0.6667, 0.3333, 0.419], ["C", 0.8333, 0.6667, 0.419], ["C", 0.8333, 0.1667, 0.419], ["Si", 1.0, 0.5, 0.3777], ["Si", 0.1667, 0.8333, 0.3777], ["Si", 0.0, 0.0, 0.3777], ["Si", 0.1667, 0.3333, 0.3777], ["Si", 0.3333, 0.6667, 0.3777], ["Si", 0.3333, 0.1667, 0.3777], ["Si", 0.5, 0.5, 0.3777], ["Si", 0.6667, 0.8333, 0.3777], ["Si", 0.5, 1.0, 0.3777], ["Si", 0.6667, 0.3333, 0.3777], ["Si", 0.8333, 0.6667, 0.3777], ["Si", 0.8333, 0.1667, 0.3777], ["C", 0.1667, 0.6667, 0.364], ["C", 0.3333, 0.0, 0.364], ["C", 0.1667, 0.1667, 0.364], ["C", 0.3333, 0.5, 0.364], ["C", 0.5, 0.8333, 0.364], ["C", 0.5, 0.3333, 0.364], ["C", 0.6667, 0.6667, 0.364], ["C", 0.8333, 0.0, 0.364], ["C", 0.6667, 0.1667, 0.364], ["C", 0.8333, 0.5, 0.364], ["C", 0.0, 0.8333, 0.364], ["C", 0.0, 0.3333, 0.364], ["H", 0.1667, 0.6667, 0.3406], ["H", 0.3333, 0.0, 0.3406], ["H", 0.1667, 0.1667, 0.3406], ["H", 0.3333, 0.5, 0.3406], ["H", 0.5, 0.8333, 0.3406], ["H", 0.5, 0.3333, 0.3406], ["H", 0.6667, 0.6667, 0.3406], ["H", 0.8333, 0.0, 0.3406], ["H", 0.6667, 0.1667, 0.3406], ["H", 0.8333, 0.5, 0.3406], ["H", 0.0, 0.8333, 0.3406], ["H", 0.0, 0.3333, 0.3406], ["Si", 0.0037, 0.51, 0.0003], ["Si", 0.1695, 0.8406, 0.0004], ["Si", 0.0028, 0.0024, 0.9985], ["Si", 0.1664, 0.3382, 0.9989], ["Si", 0.3359, 0.678, 0.0], ["Si", 0.3384, 0.173, 0.999], ["Si", 0.5005, 0.5021, 0.9998], ["Si", 0.6653, 0.8388, 0.0004], ["Si", 0.5037, 0.0069, 0.0003], ["Si", 0.6665, 0.3368, 0.9994], ["Si", 0.8361, 0.6751, 0.9993], ["Si", 0.8329, 0.1726, 0.9999], ["C", 0.169, 0.6734, 0.0142], ["C", 0.336, 0.0059, 0.0134], ["C", 0.1694, 0.1717, 0.0123], ["C", 0.3348, 0.5065, 0.0123], ["C", 0.501, 0.84, 0.0146], ["C", 0.502, 0.3381, 0.0139], ["C", 0.6672, 0.6705, 0.0131], ["C", 0.8357, 0.0052, 0.0127], ["C", 0.6675, 0.1723, 0.0141], ["C", 0.8335, 0.505, 0.0126], ["C", 0.0018, 0.837, 0.014], ["C", 0.001, 0.3393, 0.0132], ["Si", 0.1671, 0.6678, 0.0551], ["Si", 0.3337, 0.0011, 0.0547], ["Si", 0.1671, 0.1674, 0.0541], ["Si", 0.3335, 0.5011, 0.0543], ["Si", 0.5, 0.8344, 0.0552], ["Si", 0.5003, 0.3339, 0.0548], ["Si", 0.6668, 0.6671, 0.0546], ["Si", 0.834, 0.001, 0.0543], ["Si", 0.6667, 0.1676, 0.055], ["Si", 0.8331, 0.5008, 0.0544], ["Si", 0.0001, 0.8338, 0.0548], ["Si", 0.0002, 0.3342, 0.0546], ["C", 0.1667, 0.5, 0.0685], ["C", 0.3333, 0.8333, 0.0685], ["C", 0.1667, 1.0, 0.0685], ["C", 0.3333, 0.3333, 0.0685], ["C", 0.5, 0.6667, 0.0685], ["C", 0.5, 0.1667, 0.0685], ["C", 0.6667, 0.5, 0.0685], ["C", 0.8333, 0.8333, 0.0685], ["C", 0.6667, 1.0, 0.0685], ["C", 0.8333, 0.3333, 0.0685], ["C", 0.0, 0.6667, 0.0685], ["C", 0.0, 0.1667, 0.0685], ["Si", 0.1667, 0.5, 0.1097], ["Si", 0.3333, 0.8333, 0.1097], ["Si", 0.1667, 1.0, 0.1097], ["Si", 0.3333, 0.3333, 0.1097], ["Si", 0.5, 0.6667, 0.1097], ["Si", 0.5, 0.1667, 0.1097], ["Si", 0.6667, 0.5, 0.1097], ["Si", 0.8333, 0.8333, 0.1097], ["Si", 0.6667, 1.0, 0.1097], ["Si", 0.8333, 0.3333, 0.1097], ["Si", 0.0, 0.6667, 0.1097], ["Si", 0.0, 0.1667, 0.1097], ["C", 0.1667, 0.6667, 0.1235], ["C", 0.3333, 0.0, 0.1235], ["C", 0.1667, 0.1667, 0.1235], ["C", 0.3333, 0.5, 0.1235], ["C", 0.5, 0.8333, 0.1235], ["C", 0.5, 0.3333, 0.1235], ["C", 0.6667, 0.6667, 0.1235], ["C", 0.8333, 0.0, 0.1235], ["C", 0.6667, 0.1667, 0.1235], ["C", 0.8333, 0.5, 0.1235], ["C", 0.0, 0.8333, 0.1235], ["C", 0.0, 0.3333, 0.1235], ["Si", 0.1667, 0.6667, 0.1646], ["Si", 0.3333, 0.0, 0.1646], ["Si", 0.1667, 0.1667, 0.1646], ["Si", 0.3333, 0.5, 0.1646], ["Si", 0.5, 0.8333, 0.1646], ["Si", 0.5, 0.3333, 0.1646], ["Si", 0.6667, 0.6667, 0.1646], ["Si", 0.8333, 0.0, 0.1646], ["Si", 0.6667, 0.1667, 0.1646], ["Si", 0.8333, 0.5, 0.1646], ["Si", 0.0, 0.8333, 0.1646], ["Si", 0.0, 0.3333, 0.1646], ["C", 1.0, 0.5, 0.1782], ["C", 0.1667, 0.8333, 0.1782], ["C", 0.0, 0.0, 0.1782], ["C", 0.1667, 0.3333, 0.1782], ["C", 0.3333, 0.6667, 0.1782], ["C", 0.3333, 0.1667, 0.1782], ["C", 0.5, 0.5, 0.1782], ["C", 0.6667, 0.8333, 0.1782], ["C", 0.5, 1.0, 0.1782], ["C", 0.6667, 0.3333, 0.1782], ["C", 0.8333, 0.6667, 0.1782], ["C", 0.8333, 0.1667, 0.1782], ["Si", 1.0, 0.5, 0.2195], ["Si", 0.1667, 0.8333, 0.2195], ["Si", 0.0, 0.0, 0.2195], ["Si", 0.1667, 0.3333, 0.2195], ["Si", 0.3333, 0.6667, 0.2195], ["Si", 0.3333, 0.1667, 0.2195], ["Si", 0.5, 0.5, 0.2195], ["Si", 0.6667, 0.8333, 0.2195], ["Si", 0.5, 1.0, 0.2195], ["Si", 0.6667, 0.3333, 0.2195], ["Si", 0.8333, 0.6667, 0.2195], ["Si", 0.8333, 0.1667, 0.2195], ["C", 0.1667, 0.6667, 0.2332], ["C", 0.3333, 0.0, 0.2332], ["C", 0.1667, 0.1667, 0.2332], ["C", 0.3333, 0.5, 0.2332], ["C", 0.5, 0.8333, 0.2332], ["C", 0.5, 0.3333, 0.2332], ["C", 0.6667, 0.6667, 0.2332], ["C", 0.8333, 0.0, 0.2332], ["C", 0.6667, 0.1667, 0.2332], ["C", 0.8333, 0.5, 0.2332], ["C", 0.0, 0.8333, 0.2332], ["C", 0.0, 0.3333, 0.2332], ["H", 0.1667, 0.6667, 0.2565], ["H", 0.3333, 0.0, 0.2565], ["H", 0.1667, 0.1667, 0.2565], ["H", 0.3333, 0.5, 0.2565], ["H", 0.5, 0.8333, 0.2565], ["H", 0.5, 0.3333, 0.2565], ["H", 0.6667, 0.6667, 0.2565], ["H", 0.8333, 0.0, 0.2565], ["H", 0.6667, 0.1667, 0.2565], ["H", 0.8333, 0.5, 0.2565], ["H", 0.0, 0.8333, 0.2565], ["H", 0.0, 0.3333, 0.2565], ["Zn", 0.3108, 0.0199, 0.9359], ["O", 0.6589, 0.0028, 0.8137], ["O", 0.1596, 0.3457, 0.9634], ["O", 0.4562, 0.1461, 0.6889], ["Zn", 0.1732, 0.5099, 0.7407], ["Zn", 0.0026, 0.8312, 0.6549], ["O", 0.3606, 0.3295, 0.9163], ["O", 0.9564, 0.606, 0.8235], ["Al", 0.2204, 0.2033, 0.8926], ["O", 0.0241, 0.7133, 0.9214], ["Al", 0.5231, 0.8594, 0.7936], ["O", 0.6518, 0.0074, 0.9197], ["Al", 0.4986, 0.8481, 0.9424], ["O", 0.5618, 0.3723, 0.8048], ["O", 0.3312, 0.1953, 0.7472], ["O", 0.6759, 0.879, 0.8671], ["O", 0.3072, 0.3688, 0.8174], ["O", 0.5927, 0.8086, 0.7636], ["O", 0.002, 0.9951, 0.6327], ["O", 0.8378, 0.6872, 0.9631], ["Al", 0.6411, 0.6701, 0.6584], ["Zn", 0.0002, 0.3537, 0.9434], ["Al", 0.0309, 0.6916, 0.7156], ["Al", 0.6909, 0.5345, 0.8792], ["Zn", 0.8264, 0.9948, 0.6558], ["O", 0.2962, 0.7983, 0.6773], ["O", 0.6723, 0.3778, 0.7342], ["O", 0.8628, 0.6865, 0.8699], ["O", 0.3646, 0.1829, 0.9636], ["O", 0.6765, 0.5142, 0.6783], ["O", 0.4981, 0.4876, 0.9634], ["O", 0.1788, 0.6028, 0.7821], ["O", 0.7893, 0.8164, 0.6795], ["O", 0.3794, 0.2152, 0.8616], ["O", 0.3307, 0.1576, 0.6354], ["Zn", 0.141, 0.1671, 0.6608], ["O", 0.3339, 0.6848, 0.8699], ["O", 0.337, 0.8501, 0.9185], ["Al", 0.3428, 0.85, 0.8795], ["O", 0.1516, 0.0214, 0.9116], ["Zn", 0.8359, 0.1808, 0.8031], ["O", 0.8862, 0.9864, 0.7334], ["O", 0.5154, 0.0195, 0.6332], ["O", 0.561, 0.5452, 0.7356], ["O", 0.8724, 0.7048, 0.723], ["O", 0.1153, 0.4333, 0.8243], ["Al", 0.4379, 0.7827, 0.6926], ["O", 0.5052, 0.0246, 0.8659], ["O", 0.8361, 0.1925, 0.8518], ["Zn", 0.6873, 0.179, 0.6521], ["Zn", 0.1692, 0.1986, 0.7943], ["Zn", 0.8529, 0.3422, 0.8789], ["O", 0.088, 0.97, 0.6904], ["O", 0.1928, 0.3416, 0.6328], ["O", 0.0167, 0.5335, 0.9644], ["O", 0.3675, 0.69, 0.7273], ["O", 0.0824, 0.0882, 0.8613], ["Zn", 0.8508, 0.527, 0.9351], ["O", 0.2969, 0.6342, 0.6323], ["O", 0.4378, 0.691, 0.8131], ["Zn", 0.6825, 0.951, 0.7328], ["O", 0.6404, 0.8292, 0.9654], ["Al", 0.8312, 0.5001, 0.6571], ["O", 0.1544, 0.4947, 0.6762], ["O", 0.171, 0.3459, 0.8823], ["O", 0.4764, 0.6525, 0.6762], ["Zn", 0.7539, 0.4472, 0.8181], ["O", 0.9896, 0.5162, 0.6327], ["Zn", 0.3521, 0.985, 0.6576], ["Al", 0.6764, 0.1697, 0.9396], ["Al", 0.9136, 0.8815, 0.7084], ["O", 0.4184, 0.9313, 0.779], ["Al", 0.0296, 0.5123, 0.8056], ["O", 0.3377, 0.7059, 0.9642], ["O", 0.7854, 0.1767, 0.7397], ["O", 0.3272, 0.4837, 0.7652], ["Al", 0.9976, 0.3315, 0.6874], ["Zn", 0.4766, 0.3186, 0.6649], ["O", 0.1792, 0.8462, 0.732], ["Zn", 0.2105, 0.0186, 0.8432], ["Zn", 0.0532, 0.2545, 0.848], ["O", 0.8255, 0.3347, 0.6806], ["O", 0.5232, 0.19, 0.9167], ["O", 0.9951, 0.187, 0.7811], ["O", 0.5181, 0.0116, 0.9641], ["Zn", 0.9599, 0.9023, 0.8798], ["O", 0.0838, 0.3134, 0.7243], ["O", 0.2089, 0.0508, 0.8033], ["Zn", 0.2795, 0.317, 0.7229], ["Al", 0.1705, 0.6939, 0.9403], ["Al", 0.6946, 0.8798, 0.9057], ["O", 0.8236, 0.1486, 0.6309], ["O", 0.8442, 0.8579, 0.9149], ["Zn", 0.8406, 0.3807, 0.7501], ["Al", 0.2847, 0.5178, 0.8024], ["Al", 0.6685, 0.0253, 0.8518], ["O", 0.8288, 0.3276, 0.9198], ["O", 0.1647, 0.8199, 0.6327], ["Al", 0.1867, 0.5209, 0.884], ["O", 0.0077, 0.9875, 0.9639], ["Al", 0.0156, 0.6723, 0.8599], ["Al", 0.3137, 0.4938, 0.6582], ["O", 0.998, 0.6509, 0.6771], ["O", 0.8243, 0.1873, 0.9646], ["Zn", 0.6395, 0.1845, 0.709], ["O", 0.1838, 0.542, 0.9219], ["Zn", 0.5186, 0.3656, 0.7624], ["O", 0.5866, 0.9596, 0.699], ["O", 0.6796, 0.3646, 0.8647], ["Al", 0.4519, 0.3701, 0.8348], ["O", 0.5006, 0.5123, 0.6342], ["O", 0.8255, 0.6546, 0.6334], ["O", 0.6817, 0.35, 0.6336], ["O", 0.5324, 0.7237, 0.9178], ["O", 0.6575, 0.3292, 0.963], ["Al", 0.155, 0.6497, 0.656], ["Al", 0.4758, 0.6366, 0.7483], ["Zn", 0.3194, 0.4704, 0.936], ["O", 0.0294, 0.5257, 0.8733], ["Al", 0.7017, 0.5421, 0.7167], ["Al", 0.5042, 0.3352, 0.939], ["O", 0.9671, 0.1597, 0.6786], ["Al", 0.5235, 0.1974, 0.8783], ["Zn", 0.2746, 0.7751, 0.7561], ["O", 0.1867, 0.8403, 0.8614], ["O", 0.6716, 0.8183, 0.6324], ["Zn", 0.5066, 0.6866, 0.854], ["Zn", 0.2737, 0.036, 0.7124], ["Zn", 0.3318, 0.0475, 0.7752], ["Al", 0.9466, 0.1646, 0.744], ["O", 0.3169, 0.3461, 0.6817], ["O", 0.8574, 0.3699, 0.7926], ["O", 0.5525, 0.5296, 0.8566], ["O", 0.0078, 0.5318, 0.7311], ["O", 0.1747, 0.8439, 0.9643], ["Al", 0.9963, 0.8614, 0.9374], ["O", 0.6615, 0.5013, 0.9169], ["Zn", 0.657, 0.6678, 0.9424]]}, "structure_after_r2scan": {"lattice_angstrom": [[9.228, 5.328, 0.0], [-9.228, 5.328, 0.0], [0.0, 0.0, 45.89]], "sites_fractional": [["Si", 0.9966, 0.4978, 0.5968], ["Si", 0.166, 0.8282, 0.5967], ["Si", 0.9996, 0.9963, 0.5967], ["Si", 0.1696, 0.3323, 0.5971], ["Si", 0.3267, 0.659, 0.5973], ["Si", 0.3314, 0.1623, 0.5991], ["Si", 0.4983, 0.4993, 0.5977], ["Si", 0.6653, 0.828, 0.5971], ["Si", 0.5024, 0.0001, 0.5976], ["Si", 0.6676, 0.3335, 0.5969], ["Si", 0.8304, 0.6617, 0.597], ["Si", 0.833, 0.1612, 0.5961], ["C", 0.1642, 0.663, 0.5829], ["C", 0.333, 0.9974, 0.5844], ["C", 0.1665, 0.1637, 0.584], ["C", 0.3339, 0.4984, 0.583], ["C", 0.4975, 0.8296, 0.5849], ["C", 0.498, 0.3308, 0.585], ["C", 0.6654, 0.6626, 0.5834], ["C", 0.8323, 0.9948, 0.583], ["C", 0.6671, 0.1664, 0.5833], ["C", 0.8316, 0.4978, 0.5828], ["C", 0.9988, 0.8291, 0.5839], ["C", 0.0007, 0.3318, 0.5842], ["Si", 0.1662, 0.666, 0.5421], ["Si", 0.3332, 0.9997, 0.5428], ["Si", 0.1668, 0.1661, 0.5426], ["Si", 0.3337, 0.4999, 0.5422], ["Si", 0.4992, 0.8325, 0.5429], ["Si", 0.4992, 0.3327, 0.5429], ["Si", 0.6663, 0.6657, 0.5423], ["Si", 0.8332, 0.9988, 0.5422], ["Si", 0.6666, 0.1668, 0.5423], ["Si", 0.8329, 0.4996, 0.542], ["Si", 0.9995, 0.8323, 0.5424], ["Si", 0.0004, 0.3333, 0.5426], ["C", 0.1667, 0.5, 0.5287], ["C", 0.3333, 0.8333, 0.5287], ["C", 0.1667, 1.0, 0.5287], ["C", 0.3333, 0.3333, 0.5287], ["C", 0.5, 0.6667, 0.5287], ["C", 0.5, 0.1667, 0.5287], ["C", 0.6667, 0.5, 0.5287], ["C", 0.8333, 0.8333, 0.5287], ["C", 0.6667, 1.0, 0.5287], ["C", 0.8333, 0.3333, 0.5287], ["C", 0.0, 0.6667, 0.5287], ["C", 0.0, 0.1667, 0.5287], ["Si", 0.1667, 0.5, 0.4874], ["Si", 0.3333, 0.8333, 0.4874], ["Si", 0.1667, 1.0, 0.4874], ["Si", 0.3333, 0.3333, 0.4874], ["Si", 0.5, 0.6667, 0.4874], ["Si", 0.5, 0.1667, 0.4874], ["Si", 0.6667, 0.5, 0.4874], ["Si", 0.8333, 0.8333, 0.4874], ["Si", 0.6667, 1.0, 0.4874], ["Si", 0.8333, 0.3333, 0.4874], ["Si", 0.0, 0.6667, 0.4874], ["Si", 0.0, 0.1667, 0.4874], ["C", 0.1667, 0.6667, 0.4737], ["C", 0.3333, 0.0, 0.4737], ["C", 0.1667, 0.1667, 0.4737], ["C", 0.3333, 0.5, 0.4737], ["C", 0.5, 0.8333, 0.4737], ["C", 0.5, 0.3333, 0.4737], ["C", 0.6667, 0.6667, 0.4737], ["C", 0.8333, 0.0, 0.4737], ["C", 0.6667, 0.1667, 0.4737], ["C", 0.8333, 0.5, 0.4737], ["C", 0.0, 0.8333, 0.4737], ["C", 0.0, 0.3333, 0.4737], ["Si", 0.1667, 0.6667, 0.4326], ["Si", 0.3333, 0.0, 0.4326], ["Si", 0.1667, 0.1667, 0.4326], ["Si", 0.3333, 0.5, 0.4326], ["Si", 0.5, 0.8333, 0.4326], ["Si", 0.5, 0.3333, 0.4326], ["Si", 0.6667, 0.6667, 0.4326], ["Si", 0.8333, 0.0, 0.4326], ["Si", 0.6667, 0.1667, 0.4326], ["Si", 0.8333, 0.5, 0.4326], ["Si", 0.0, 0.8333, 0.4326], ["Si", 0.0, 0.3333, 0.4326], ["C", 1.0, 0.5, 0.419], ["C", 0.1667, 0.8333, 0.419], ["C", 0.0, 0.0, 0.419], ["C", 0.1667, 0.3333, 0.419], ["C", 0.3333, 0.6667, 0.419], ["C", 0.3333, 0.1667, 0.419], ["C", 0.5, 0.5, 0.419], ["C", 0.6667, 0.8333, 0.419], ["C", 0.5, 1.0, 0.419], ["C", 0.6667, 0.3333, 0.419], ["C", 0.8333, 0.6667, 0.419], ["C", 0.8333, 0.1667, 0.419], ["Si", 1.0, 0.5, 0.3777], ["Si", 0.1667, 0.8333, 0.3777], ["Si", 0.0, 0.0, 0.3777], ["Si", 0.1667, 0.3333, 0.3777], ["Si", 0.3333, 0.6667, 0.3777], ["Si", 0.3333, 0.1667, 0.3777], ["Si", 0.5, 0.5, 0.3777], ["Si", 0.6667, 0.8333, 0.3777], ["Si", 0.5, 1.0, 0.3777], ["Si", 0.6667, 0.3333, 0.3777], ["Si", 0.8333, 0.6667, 0.3777], ["Si", 0.8333, 0.1667, 0.3777], ["C", 0.1667, 0.6667, 0.364], ["C", 0.3333, 0.0, 0.364], ["C", 0.1667, 0.1667, 0.364], ["C", 0.3333, 0.5, 0.364], ["C", 0.5, 0.8333, 0.364], ["C", 0.5, 0.3333, 0.364], ["C", 0.6667, 0.6667, 0.364], ["C", 0.8333, 0.0, 0.364], ["C", 0.6667, 0.1667, 0.364], ["C", 0.8333, 0.5, 0.364], ["C", 0.0, 0.8333, 0.364], ["C", 0.0, 0.3333, 0.364], ["H", 0.1667, 0.6667, 0.3406], ["H", 0.3333, 0.0, 0.3406], ["H", 0.1667, 0.1667, 0.3406], ["H", 0.3333, 0.5, 0.3406], ["H", 0.5, 0.8333, 0.3406], ["H", 0.5, 0.3333, 0.3406], ["H", 0.6667, 0.6667, 0.3406], ["H", 0.8333, 0.0, 0.3406], ["H", 0.6667, 0.1667, 0.3406], ["H", 0.8333, 0.5, 0.3406], ["H", 0.0, 0.8333, 0.3406], ["H", 0.0, 0.3333, 0.3406], ["Si", 0.0023, 0.5063, 0.0006], ["Si", 0.1672, 0.837, 0.0009], ["Si", 0.0014, 0.9994, 0.9987], ["Si", 0.1651, 0.3348, 0.999], ["Si", 0.3345, 0.675, 0.0003], ["Si", 0.3372, 0.1699, 0.999], ["Si", 0.4987, 0.4986, 0.0001], ["Si", 0.6636, 0.8352, 0.0005], ["Si", 0.5029, 0.0037, 0.0005], ["Si", 0.6656, 0.3338, 0.9997], ["Si", 0.8338, 0.6708, 0.0005], ["Si", 0.8316, 0.1692, 0.0001], ["C", 0.1676, 0.6705, 0.0143], ["C", 0.3348, 0.0028, 0.0132], ["C", 0.1683, 0.1688, 0.0123], ["C", 0.3335, 0.5038, 0.0123], ["C", 0.4999, 0.8372, 0.0147], ["C", 0.5008, 0.335, 0.0139], ["C", 0.6654, 0.6675, 0.0134], ["C", 0.8344, 0.0022, 0.0127], ["C", 0.6664, 0.1695, 0.0141], ["C", 0.8325, 0.5018, 0.0129], ["C", 0.0003, 0.8344, 0.0143], ["C", 0.9999, 0.3362, 0.0133], ["Si", 0.1668, 0.6673, 0.0551], ["Si", 0.3336, 0.0005, 0.0547], ["Si", 0.1669, 0.1668, 0.0541], ["Si", 0.3333, 0.5007, 0.0543], ["Si", 0.4998, 0.8341, 0.0552], ["Si", 0.5001, 0.3334, 0.0548], ["Si", 0.6663, 0.6666, 0.0547], ["Si", 0.8337, 0.0004, 0.0543], ["Si", 0.6664, 0.1671, 0.055], ["Si", 0.8329, 0.5, 0.0546], ["Si", 0.0, 0.8335, 0.055], ["Si", 0.9999, 0.3336, 0.0546], ["C", 0.1667, 0.5, 0.0685], ["C", 0.3333, 0.8333, 0.0685], ["C", 0.1667, 1.0, 0.0685], ["C", 0.3333, 0.3333, 0.0685], ["C", 0.5, 0.6667, 0.0685], ["C", 0.5, 0.1667, 0.0685], ["C", 0.6667, 0.5, 0.0685], ["C", 0.8333, 0.8333, 0.0685], ["C", 0.6667, 1.0, 0.0685], ["C", 0.8333, 0.3333, 0.0685], ["C", 0.0, 0.6667, 0.0685], ["C", 0.0, 0.1667, 0.0685], ["Si", 0.1667, 0.5, 0.1097], ["Si", 0.3333, 0.8333, 0.1097], ["Si", 0.1667, 1.0, 0.1097], ["Si", 0.3333, 0.3333, 0.1097], ["Si", 0.5, 0.6667, 0.1097], ["Si", 0.5, 0.1667, 0.1097], ["Si", 0.6667, 0.5, 0.1097], ["Si", 0.8333, 0.8333, 0.1097], ["Si", 0.6667, 1.0, 0.1097], ["Si", 0.8333, 0.3333, 0.1097], ["Si", 0.0, 0.6667, 0.1097], ["Si", 0.0, 0.1667, 0.1097], ["C", 0.1667, 0.6667, 0.1235], ["C", 0.3333, 0.0, 0.1235], ["C", 0.1667, 0.1667, 0.1235], ["C", 0.3333, 0.5, 0.1235], ["C", 0.5, 0.8333, 0.1235], ["C", 0.5, 0.3333, 0.1235], ["C", 0.6667, 0.6667, 0.1235], ["C", 0.8333, 0.0, 0.1235], ["C", 0.6667, 0.1667, 0.1235], ["C", 0.8333, 0.5, 0.1235], ["C", 0.0, 0.8333, 0.1235], ["C", 0.0, 0.3333, 0.1235], ["Si", 0.1667, 0.6667, 0.1646], ["Si", 0.3333, 0.0, 0.1646], ["Si", 0.1667, 0.1667, 0.1646], ["Si", 0.3333, 0.5, 0.1646], ["Si", 0.5, 0.8333, 0.1646], ["Si", 0.5, 0.3333, 0.1646], ["Si", 0.6667, 0.6667, 0.1646], ["Si", 0.8333, 0.0, 0.1646], ["Si", 0.6667, 0.1667, 0.1646], ["Si", 0.8333, 0.5, 0.1646], ["Si", 0.0, 0.8333, 0.1646], ["Si", 0.0, 0.3333, 0.1646], ["C", 1.0, 0.5, 0.1782], ["C", 0.1667, 0.8333, 0.1782], ["C", 0.0, 0.0, 0.1782], ["C", 0.1667, 0.3333, 0.1782], ["C", 0.3333, 0.6667, 0.1782], ["C", 0.3333, 0.1667, 0.1782], ["C", 0.5, 0.5, 0.1782], ["C", 0.6667, 0.8333, 0.1782], ["C", 0.5, 1.0, 0.1782], ["C", 0.6667, 0.3333, 0.1782], ["C", 0.8333, 0.6667, 0.1782], ["C", 0.8333, 0.1667, 0.1782], ["Si", 1.0, 0.5, 0.2195], ["Si", 0.1667, 0.8333, 0.2195], ["Si", 0.0, 0.0, 0.2195], ["Si", 0.1667, 0.3333, 0.2195], ["Si", 0.3333, 0.6667, 0.2195], ["Si", 0.3333, 0.1667, 0.2195], ["Si", 0.5, 0.5, 0.2195], ["Si", 0.6667, 0.8333, 0.2195], ["Si", 0.5, 1.0, 0.2195], ["Si", 0.6667, 0.3333, 0.2195], ["Si", 0.8333, 0.6667, 0.2195], ["Si", 0.8333, 0.1667, 0.2195], ["C", 0.1667, 0.6667, 0.2332], ["C", 0.3333, 0.0, 0.2332], ["C", 0.1667, 0.1667, 0.2332], ["C", 0.3333, 0.5, 0.2332], ["C", 0.5, 0.8333, 0.2332], ["C", 0.5, 0.3333, 0.2332], ["C", 0.6667, 0.6667, 0.2332], ["C", 0.8333, 0.0, 0.2332], ["C", 0.6667, 0.1667, 0.2332], ["C", 0.8333, 0.5, 0.2332], ["C", 0.0, 0.8333, 0.2332], ["C", 0.0, 0.3333, 0.2332], ["H", 0.1667, 0.6667, 0.2565], ["H", 0.3333, 0.0, 0.2565], ["H", 0.1667, 0.1667, 0.2565], ["H", 0.3333, 0.5, 0.2565], ["H", 0.5, 0.8333, 0.2565], ["H", 0.5, 0.3333, 0.2565], ["H", 0.6667, 0.6667, 0.2565], ["H", 0.8333, 0.0, 0.2565], ["H", 0.6667, 0.1667, 0.2565], ["H", 0.8333, 0.5, 0.2565], ["H", 0.0, 0.8333, 0.2565], ["H", 0.0, 0.3333, 0.2565], ["Zn", 0.3028, 0.0132, 0.936], ["O", 0.653, 0.9899, 0.8139], ["O", 0.1586, 0.3398, 0.9635], ["O", 0.4453, 0.1303, 0.6892], ["Zn", 0.1656, 0.4906, 0.7419], ["Zn", 0.0014, 0.8239, 0.6546], ["O", 0.3647, 0.3286, 0.9159], ["O", 0.9496, 0.5915, 0.8233], ["Al", 0.228, 0.2039, 0.8915], ["O", 0.018, 0.7025, 0.9224], ["Al", 0.5183, 0.8446, 0.7939], ["O", 0.6508, 0.9991, 0.9199], ["Al", 0.4967, 0.8427, 0.9426], ["O", 0.5573, 0.3611, 0.8049], ["O", 0.3222, 0.1805, 0.7474], ["O", 0.6709, 0.8691, 0.8675], ["O", 0.3041, 0.3593, 0.8183], ["O", 0.586, 0.789, 0.7643], ["O", 0.0017, 0.9901, 0.6328], ["O", 0.8342, 0.6794, 0.9643], ["Al", 0.6356, 0.6656, 0.6581], ["Zn", 0.9988, 0.3464, 0.9437], ["Al", 0.0229, 0.6742, 0.7158], ["Al", 0.6923, 0.5299, 0.8795], ["Zn", 0.8269, 0.9879, 0.6556], ["O", 0.2896, 0.7874, 0.6782], ["O", 0.6626, 0.3575, 0.7341], ["O", 0.8643, 0.6807, 0.8704], ["O", 0.364, 0.1782, 0.9636], ["O", 0.6702, 0.4992, 0.6781], ["O", 0.4964, 0.4819, 0.9636], ["O", 0.1729, 0.5891, 0.7827], ["O", 0.7807, 0.805, 0.6802], ["O", 0.3802, 0.2103, 0.8619], ["O", 0.329, 0.1547, 0.6354], ["Zn", 0.1417, 0.1648, 0.6584], ["O", 0.3311, 0.6776, 0.8706], ["O", 0.3326, 0.8434, 0.9189], ["Al", 0.3394, 0.8426, 0.8799], ["O", 0.1641, 0.0269, 0.9093], ["Zn", 0.8313, 0.1647, 0.8027], ["O", 0.8811, 0.9692, 0.7341], ["O", 0.5147, 0.0166, 0.6333], ["O", 0.5511, 0.5257, 0.7354], ["O", 0.8623, 0.6845, 0.7232], ["O", 0.1077, 0.4179, 0.8243], ["Al", 0.4294, 0.7702, 0.6937], ["O", 0.502, 0.0167, 0.8662], ["O", 0.8319, 0.1819, 0.8518], ["Zn", 0.6884, 0.1764, 0.6513], ["Zn", 0.1725, 0.1921, 0.7935], ["Zn", 0.852, 0.3338, 0.8786], ["O", 0.0785, 0.9471, 0.6913], ["O", 0.1923, 0.339, 0.6323], ["O", 0.0145, 0.5268, 0.9646], ["O", 0.3588, 0.6718, 0.7279], ["O", 0.083, 0.0828, 0.861], ["Zn", 0.8458, 0.5111, 0.9355], ["O", 0.2938, 0.6289, 0.6325], ["O", 0.4311, 0.6793, 0.8141], ["Zn", 0.6782, 0.9345, 0.7341], ["O", 0.6363, 0.8214, 0.9656], ["Al", 0.8279, 0.495, 0.6565], ["O", 0.1506, 0.4838, 0.6762], ["O", 0.1712, 0.3411, 0.8824], ["O", 0.4717, 0.645, 0.6766], ["Zn", 0.7481, 0.4318, 0.8183], ["O", 0.9872, 0.5113, 0.6326], ["Zn", 0.348, 0.9738, 0.657], ["Al", 0.674, 0.1612, 0.9398], ["Al", 0.905, 0.8625, 0.7088], ["O", 0.4164, 0.9173, 0.7779], ["Al", 0.022, 0.4966, 0.8056], ["O", 0.3345, 0.7034, 0.9645], ["O", 0.7817, 0.1591, 0.7408], ["O", 0.3212, 0.47, 0.7666], ["Al", 0.994, 0.3199, 0.6872], ["Zn", 0.4747, 0.3084, 0.6647], ["O", 0.1697, 0.8278, 0.7331], ["Zn", 0.2066, 0.0102, 0.8435], ["Zn", 0.0497, 0.2431, 0.8486], ["O", 0.8211, 0.3208, 0.681], ["O", 0.5242, 0.1842, 0.9171], ["O", 0.9936, 0.1734, 0.7812], ["O", 0.5182, 0.007, 0.9642], ["Zn", 0.982, 0.9, 0.8846], ["O", 0.0807, 0.2979, 0.7243], ["O", 0.2139, 0.0461, 0.8037], ["Zn", 0.2709, 0.2936, 0.721], ["Al", 0.1685, 0.6868, 0.9408], ["Al", 0.6944, 0.8713, 0.9059], ["O", 0.8253, 0.1449, 0.6311], ["O", 0.8414, 0.8452, 0.9162], ["Zn", 0.8322, 0.3623, 0.75], ["Al", 0.2792, 0.5058, 0.8034], ["Al", 0.6647, 0.0149, 0.852], ["O", 0.8274, 0.3175, 0.9196], ["O", 0.1644, 0.8155, 0.633], ["Al", 0.1843, 0.5142, 0.8846], ["O", 0.0049, 0.9788, 0.9641], ["Al", 0.0121, 0.6626, 0.8592], ["Al", 0.3124, 0.4879, 0.6577], ["O", 0.9925, 0.6377, 0.6773], ["O", 0.8225, 0.182, 0.9647], ["Zn", 0.63, 0.1634, 0.7089], ["O", 0.1809, 0.5348, 0.9224], ["Zn", 0.5105, 0.3492, 0.7626], ["O", 0.5754, 0.9466, 0.7017], ["O", 0.6784, 0.3571, 0.8648], ["Al", 0.4508, 0.3628, 0.8351], ["O", 0.4974, 0.5113, 0.6341], ["O", 0.8233, 0.6505, 0.6336], ["O", 0.6813, 0.346, 0.6333], ["O", 0.5296, 0.7166, 0.918], ["O", 0.6583, 0.3266, 0.9631], ["Al", 0.1505, 0.6392, 0.6562], ["Al", 0.4678, 0.6181, 0.7487], ["Zn", 0.3184, 0.4633, 0.9362], ["O", 0.0276, 0.5181, 0.8734], ["Al", 0.6917, 0.5218, 0.7165], ["Al", 0.504, 0.3294, 0.9393], ["O", 0.9689, 0.1498, 0.6786], ["Al", 0.5226, 0.1899, 0.8788], ["Zn", 0.2678, 0.7577, 0.7564], ["O", 0.1832, 0.831, 0.8613], ["O", 0.6707, 0.8158, 0.6326], ["Zn", 0.5034, 0.677, 0.8549], ["Zn", 0.2651, 0.0132, 0.712], ["Zn", 0.327, 0.0304, 0.7753], ["Al", 0.9437, 0.1485, 0.7442], ["O", 0.3153, 0.3376, 0.681], ["O", 0.8503, 0.3537, 0.7928], ["O", 0.5528, 0.5223, 0.8568], ["O", 0.0018, 0.5149, 0.7314], ["O", 0.1645, 0.836, 0.9645], ["Al", 0.9773, 0.8309, 0.9421], ["O", 0.6619, 0.4949, 0.9172], ["Zn", 0.6516, 0.6593, 0.9427]]}, "definitions": "The barrier for holes is the channel's valence edge less the insulator's, and that for electrons is the insulator's conduction edge less the channel's. By our own rule, the glass's valence edge passes over one filled level for every 20 anions, which in oxides usually puts it 0.2 to 0.7 eV under the highest, and with nitrogen can put it further. Its conduction edge passes over up to as many empty levels that are spread over fewer than ten atoms.", "run_times": ["r²SCAN and HSE06 on the channel's crystal (8 atoms): 8 s on 16 vCPUs (Intel Xeon).", "melt, quench and vibrations of the glass with PET-MAD, 6 runs (135 atoms): 1,698 to 4,208 s each on 4 vCPUs (AMD EPYC, Intel Xeon).", "r²SCAN relaxation of the glass in the DFT code, 6 runs (135 atoms): 118 to 865 s each on 16 vCPUs (AMD EPYC, Intel Xeon).", "levels of the glass in the DFT code, once with HSE06 and twice with dielectric-dependent PBE0, 6 runs (135 atoms): 339 to 530 s each on 16 vCPUs (AMD EPYC).", "melt and quench of the insulator on the channel with PET-MAD, 10 runs (306 atoms): 753 to 2,577 s each on 16 vCPUs (AMD EPYC, Intel Xeon).", "r²SCAN relaxation of the stack in the DFT code, 10 runs (402 atoms): 156 to 491 s each on 16 vCPUs (AMD EPYC, Intel Xeon)."]}